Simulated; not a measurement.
{"formula": "Ti4CoRh3", "space_group": "P4/mmm", "property": "plasma frequency and Fermi velocity", "method": {"name": "r²SCAN", "program": "The DFT code and BoltzTraP2 26.3.1", "known_error": "In our tests on 28 metals, its plasma frequencies missed the measured ones by 13% in the median and were mostly too high, most of all in the magnets Fe and FeSn, at 1.7 and 2.6 times the measured."}, "notes": ["BoltzTraP2 interpolated the bands from 15580 irreducible k-points. The sums over the Fermi surface are at 300 K, without spin–orbit coupling. The plasma frequency is Drude's, unscreened. All electrons are taken to have one mean free path λ, which isn't calculated. Correlations that make electrons heavier are left out.", "These are the figures of the magnetic order that is given, and can change much with that order.", "The remaining notes are on the crystal's structure and ground state.", "r²SCAN puts the magnetic metals Cr, Fe and Co too low in energy beside many of their compounds, so one that has been made can seem unstable, most of all where that element is among its competing phases.", "r²SCAN can give a metal moments that are too large, or that the real one lacks, and can choose the wrong order."], "values": {"plasma_frequency_eV": 3.96, "rms_fermi_velocity_1e5_m_per_s": 3.16, "resistivity_times_mean_free_path_1e-16_ohm_m2": 10.9, "lowest_plasma_frequency_eV": 2.91, "highest_plasma_frequency_eV": 4.39, "resistivity_times_mean_free_path_along_best_axis_1e-16_ohm_m2": 9.01, "resistivity_times_mean_free_path_along_worst_axis_1e-16_ohm_m2": 18.3, "spin_polarisation_of_current_percent": 7}, "structure": {"cell": {"a": 2.976, "c": 12.991}, "sites": [["Ti", "2g", 0, 0, 0.1153], ["Ti", "2g", 0, 0, 0.371], ["Co", "1c", 0.5, 0.5, 0], ["Rh", "1d", 0.5, 0.5, 0.5], ["Rh", "2h", 0.5, 0.5, 0.2403]], "relaxed_in": "r²SCAN", "starting_structure": "a calculated one from the Alexandria database"}, "ground_state": {"method": "r²SCAN", "program": "dft", "energy_above_hull_meV_per_atom": 16, "magnetic_order": "ferromagnetic"}, "notes_on_the_results": {"notes": ["The plasma frequency is 4.39 eV in the ab plane and 2.91 along c, with a root mean square of 3.96.", "The resistivity times λ is 9.01 × 10⁻¹⁶ Ω m² in the ab plane and 18.3 along c, with a harmonic mean of 10.9.", "The mean plasma frequency is 2.89 eV for the majority spin and 2.70 eV for the minority spin, which add in squares. In these sums the two spins have 0.51 and 0.36 states per eV and atom, with root-mean-square velocities of 3.01 and 3.34 × 10⁵ m/s. With one relaxation time, the current's spin polarisation is 7%, in favour of the majority spin."]}, "run_times": {"this_property": ["r²SCAN single point with band energies, 53 runs (8 atoms, 1,024 k-points, spin-polarised): from 18 s (bands at 84 k-points) to 36 s (bands at 320 k-points) on 16 vCPUs (AMD EPYC), summing to 25 min.", "BoltzTraP2, band interpolation and Boltzmann transport, 5 runs (8 atoms): from 8 s (20 bands, 84 irreducible k-points) to 78 s (21 bands, 2,783 irreducible k-points) on 4 vCPUs (Intel Xeon), summing to 2.0 min.", "BoltzTraP2, band interpolation and Boltzmann transport, 2 runs (8 atoms, 21 bands): 5.8 min (7,440 irreducible k-points) and 26 min (15,580 irreducible k-points) on 32 vCPUs.", "Together these used 24 vCPU-hours."]}}